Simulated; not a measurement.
{"formula": "BaZrS3", "space_group": "C2/m", "property": "spin–orbit splittings at the band edges", "method": {"name": "r²SCAN with spin–orbit coupling", "program": "dft", "known_error": "In our tests on 11 semiconductors with no atom heavier than tellurium, r²SCAN's split-off energies were typically 5% under the measured ones (in Carrier and Wei, arXiv:cond-mat/0403409), while its gaps are usually too narrow, and its spin splittings have had only one test against measurement (Sakano et al., arXiv:1205.3005)."}, "notes": ["The bands, and so the gap, were made self-consistent with spin–orbit coupling, with no atom moved.", "The crystal has an inversion, which with time reversal keeps every level twofold, so no band's spins are split."], "caution": "The crystal's structure or ground state is in some doubt; see the notes after the results.", "structure": {"cell": {"a": 11.947, "b": 6.866, "c": 6.343, "beta": 100.54}, "sites": [["Ba", "4i", 0.3347, 0, 0.2664], ["Zr", "2a", 0, 0, 0], ["Zr", "2c", 0, 0, 0.5], ["S", "4i", 0.1711, 0, 0.8108], ["S", "8j", 0.0863, 0.2527, 0.2817]], "relaxed_in": "r²SCAN+rVV10", "starting_structure": "a calculated one from the Alexandria database"}, "values": {"r²SCAN_gap_without_the_coupling_eV": 0.46, "r²SCAN_gap_with_the_coupling_eV": 0.44, "valence_top_at": "Γ", "conduction_bottom_at": "Γ", "valence_spin_splitting_meV": 0, "valence_spin_splitting_coefficient_α_eV_Å": 0, "conduction_spin_splitting_meV": 0, "conduction_spin_splitting_coefficient_α_eV_Å": 0}, "measured": ["Measured on BaZrS3 (distorted perovskite, Pnma): band gap 1.81 eV (ceramic, 300 K, photoluminescence).", "Measured on BaZrS3 (Pnma): band gap 1.92 eV (single crystal, 295 K, band-to-band photoluminescence)."], "ground_state": {"method": "r²SCAN+rVV10", "program": "dft", "energy_above_hull_meV_per_atom": 65, "magnetic_order": "none"}, "notes_on_the_results": {"notes": ["Without the coupling, neither edge is a threefold level that lies clear of the other bands, so no split-off energy is given.", "The remaining notes are on the crystal's structure and ground state.", "The crystal lies 65 meV per atom above another structure of this formula, one from the Materials Project in space group Pnma.", "In r²SCAN+rVV10, a gap as narrow as this crystal's is often half the real one, or less."]}, "run_times": {"this_property": ["r²SCAN single point, 2 runs (10 atoms): 9 s (48 k-points) and 16 s (160 k-points) on 4 vCPUs (AMD EPYC).", "r²SCAN single point with band energies (10 atoms, 96 k-points, bands at 150 k-points): 6 s on 16 vCPUs (AMD EPYC).", "r²SCAN single point with band energies (10 atoms, 96 k-points, bands at 16 k-points): 16 s on 4 vCPUs (AMD EPYC).", "r²SCAN+SOC single point with band energies (10 atoms, 72 k-points, with a search for the band edges over many further k-points): 8 s on 16 vCPUs (AMD EPYC).", "Together these used 6.5 vCPU-minutes."]}}